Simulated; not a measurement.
{"formula": "TiMn", "space_group": "Pm-3m", "property": "orbital make-up of the electronic states", "method": {"name": "r²SCAN, with Löwdin's projections of the states", "program": "our DFT code", "known_error": "In our tests on 61 crystals, our DFT code and VASP agreed within 0.05 eV on a centre and 1 point on a share nine times in ten, but another choice of orbitals often changes a share by 10 to 60% of itself, and typically moves a centre by 0.1 eV, or by 0.3 for an early metal's d and 0.7 for a metal's p."}, "notes": ["Our DFT code projects the states on free atoms' orbitals, made orthogonal by Löwdin's method, and our own script averages over energy, so counts and shares are approximate.", "A shell's centre is the mean energy of the middle 80% of its filled states, over all its element's atoms, and its marks are the means around their 10% and 90% points. Its count includes its share of the bonds, so a formally empty shell has one too.", "Energies are from the Fermi level, and states are counted down to −12 eV, or −17 for Ti 3d. A shell may have gaps between its marks, so its centre is a mean and needn't be a level. Weight in a distant band can pull a mark far out, and the centre too.", "Densities of states are of both spins, and are converged to about 5%, except beside narrow peaks and in dips. Those at the Fermi level are averaged over about 0.1 eV, so beside a steep edge they take in its tail.", "The rest of the states lies in shells that aren't named, such as most elements' outer s, or in no orbital, as between the atoms. Most metals' empty p shells aren't projected on, so their neighbours' counts and shares take in part of that weight.", "The remaining notes are on the crystal's structure and ground state.", "r²SCAN can give a metal moments that are too large, or that the real one lacks, and can choose the wrong order."], "caution": "The crystal's structure or ground state is in some doubt; see the notes after the results.", "values": {"filled_shells": {"Ti 3d": {"electrons_per_atom": 3.0, "centre_eV": -1.74, "lower_mark_eV": -3.3, "upper_mark_eV": -0.4}, "Mn 3d": {"electrons_per_atom": 5.9, "centre_eV": -1.93, "lower_mark_eV": -3.2, "upper_mark_eV": -0.5}}, "states_at_the_fermi_level_per_eV_per_atom": 0.87, "mean_states_per_eV_per_atom_in_ranges_from_the_fermi_level": {"−1.5 to 0 eV": 1.25, "−0.3 to 0 eV": 1.04, "0 to 0.3 eV": 0.83, "0 to 1.5 eV": 0.77}, "shares_at_the_fermi_level_percent": {"Mn 3d": 48, "Ti 3d": 36, "the rest": 16}, "states_at_the_fermi_level_per_eV_per_atom_of_its_element": {"Ti 3d": 0.62, "Mn 3d": 0.84}}, "structure": {"cell": {"a": 3.029}, "sites": [["Ti", "1a", 0, 0, 0], ["Mn", "1b", 0.5, 0.5, 0.5]], "relaxed_in": "r²SCAN", "starting_structure": "a calculated one, made by putting other elements into a structure from the Materials Project or the Crystallography Open Database and relaxing it with the learned potential PET-OMat"}, "ground_state": {"method": "r²SCAN", "program": "our DFT code", "energy_above_hull_meV_per_atom": 0, "magnetic_order": "ferrimagnetic", "kind_of_order_is_decided_in_this_method": false}, "notes_on_the_results": {"notes": ["Within 1.5 eV of the Fermi level the density of states, per eV and atom and averaged over about 0.1 eV, is highest (1.55) at −1.40 eV. Within 1.5 eV of the Fermi level it is lowest (0.61) at +0.65 eV.", "The remaining notes are on the crystal's structure and ground state.", "The magnetic order is undecided, since the lowest states are too close to rank with confidence.", "In its magnetic order, a distortion strains the crystal by up to 0.3% and shifts atoms by up to 0.05 Å, which is averaged out in the structure that is given."]}, "run_times": {"this_property": ["Our DFT code, r²SCAN single point with density of states (4 atoms, 864 k-points, 5,324-point k-mesh for the density of states, spin-polarised): 69 s on 4 vCPUs (AMD EPYC)."]}}